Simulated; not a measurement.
{"formula": "K2Te", "space_group": "Fm-3m", "property": "point defect", "of": {"defect": "Na on K's site"}, "method": {"name": "r²SCAN+rVV10 supercell at one k-point, searched from several starting structures in PBEsol, corrected for its size, and set against HSE06's band edges", "program": "VASP 6.6.1, with our DFT code for the band edges and the permittivity, and pydefect 0.10.1 for the correction"}, "notes": ["Charges from +2 to −2 were calculated, in a supercell of 48 atoms whose images lie 14.1 Å apart. There, at one mean-value k-point, away from Γ, VASP relaxed 17 defect structures with PBEsol, and then, with r²SCAN+rVV10, the best at each charge that the defect held. A relaxation stops, often at its first step in the second functional, once it is predicted to gain under 4 meV more in the first or 8 meV in the second, and that gain is counted. One that runs out of steps may have up to 50 meV left. The size correction (after Kumagai and Oba) uses a static permittivity of 5.4.", "An electron that might trap itself beside it wasn't sought. Only the nearest neighbours are listed, so longer bonds may be left out. HSE06 often makes so wide a gap too narrow, by a few tenths of an eV or, in the widest, by over 2 eV, so levels may lie further from one edge or both than is given, and one just inside the true gap may be missed. The edges' error also passes into the formation energies of charged states, and of those with a shallow or localised carrier.", "The remaining notes are on the crystal's structure and ground state.", "The gap in r²SCAN+rVV10 is typically 20 to 30% too narrow, by our tests.", "With spin–orbit coupling a gap in r²SCAN+rVV10 is usually too narrow, so it needn't be nearer the real one than the gap without."], "caution": "Some of these results are doubtful; see the notes after them.", "values": {"host_band_gap_eV": 2.99, "stable_charges": [0], "transition_levels": [], "formation_energy_with_fermi_level_at_valence_band_top_eV": {"0": 0.29}, "formation_energy_with_fermi_level_in_mid_gap_eV": 0.29, "growth_for_these_energies": {"favours_the_defect": "most", "chemical_potentials_from_elements_at_0_K_eV": {"Na": -1.38, "K": -1.37}, "in_equilibrium_with": ["solid KNaTe from the Materials Project"]}}, "structure": {"cell": {"a": 8.12}, "sites": [["K", "8c", 0.25, 0.25, 0.25], ["Te", "4a", 0, 0, 0]], "relaxed_in": "r²SCAN+rVV10", "starting_structure": "a measured one from the Crystallography Open Database"}, "ground_state": {"method": "r²SCAN+rVV10", "program": "our DFT code", "energy_above_hull_meV_per_atom": 0, "magnetic_order": "none"}, "notes_on_the_results": {"notes": ["Aligned by the mean electrostatic potential, HSE06's valence-band top lies 0.28 eV below r²SCAN+rVV10's, and its conduction-band bottom 0.20 eV above r²SCAN+rVV10's, whose gap is 2.52 eV with the supercell's settings. These values leave out spin–orbit coupling, which narrows the ground state's gap by 0.21 eV. Unless it is said below, a deep level stays put while those edges move, so its depth changes by that edge's shift.", "At a charge of 0, it has 4 Te at 3.36 to 3.39 Å and 6 K at 4.04 to 4.06 Å, where K had 4 Te at 3.52 Å and 6 K at 4.06 Å. At a charge of +1 the defect has the localised hole. 77% of its orbital is on one Te. The Te's bond to Na, of 3.36 Å, lengthens by 0.86 Å, and its 7 bonds to K, of 3.46 to 3.58 Å, lengthen by between 0.01 and 0.15 Å. The Te moves 0.24 Å relative to those neighbours.", "The following capture's numbers are only for information, and aren't settled, since the energy of one of its two charges isn't. At a charge of +1 the defect can capture an electron from the conduction-band bottom, which frees 2.56 eV. The atoms then move, by 4.8 amu^½ Å in mass-weighted distance, and give 0.52 eV to phonons, so the emission peaks at 2.04 eV. Of that relaxation, 0.19 eV is the correction for the cell's size, mostly for the ions' polarisation beyond it. The motion and its forces are only those within the cell. By the forces that set off that motion, the phonons' mean energy is 14 meV, and so the Huang–Rhys factor is 38. That makes the band 0.20 eV wide at half its height in the cold, and 0.39 eV at 300 K. The two states' parabolas cross 2.0 eV up, which is the classical barrier to capture without light. Any error in HSE06's gap passes into these energies.", "A hole traps itself beside it by 0.43 eV, and in the perfect crystal by 0.30 eV, so the defect hardly binds it, and the energy and levels at a charge of +1 aren't counted.", "These numbers aren't settled, and are only for information. With the Fermi level at the valence-band top, the formation energy came out at 0.87 eV at a charge of +2 and −0.14 eV at +1. A localised carrier's energy is from an orbital of the distorted cell without it, and moves with its band edge from r²SCAN to HSE06. Counted from the valence-band top, the runs put the level (+1/0) at 0.43 eV.", "Another form of this crystal is 1 meV per atom lower, so this one may be unstable to a distortion that this supercell can't hold."], "on_the_method": {"known_error": "This sort of defect wasn't checked systematically, but donors' levels deeper than 0.1 eV were 0.4 eV from measured ones on average, and anion vacancies' 0.6 eV; formation energies were 0.5 eV off for Schottky and Frenkel pairs, nearly all in halides, and a like calculation of neutral oxygen vacancies was 0.8 eV off."}}, "run_times": {"this_property": ["Our DFT code, r²SCAN single point, 2 runs (3 atoms): 4 s (4×4×4 k-mesh) and 4 s (7×7×7 k-mesh) on 4 vCPUs (AMD EPYC).", "Our DFT code, r²SCAN single point with band energies, 2 runs (3 atoms, 4×4×4 k-mesh): 3 s (bands at 12 k-points) and 4 s (bands at 33 k-points) on 4 vCPUs (AMD EPYC).", "Our DFT code, HSE06 single point with band energies (3 atoms, 4×4×4 k-mesh, bands at 1 k-point): 10 s on 16 vCPUs (AMD EPYC).", "Our DFT code, r²SCAN single point with band energies (3 atoms, 5×5×5 k-mesh, bands at 4 k-points): 5 s on 4 vCPUs (AMD EPYC).", "Our DFT code, r²SCAN DFPT Γ-point phonons, permittivity and Born charges with their ground state (3 atoms, 5×5×5 k-mesh, further k-points of its own for the field's response): 17 s on 4 vCPUs (AMD EPYC).", "pydefect, finite-size charge corrections, 16 runs: 2 to 3 s each on 4 vCPUs, summing to 33 s.", "Its runs, timed or not, include those on the perfect crystal, and any on an element, but not those behind its hull of competing phases."]}}